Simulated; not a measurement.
{"fragment": "MoI", "formula": "MoI", "face": "β-Mo₂N(001)", "about": "Part of a network of reactions for the thermal atomic layer deposition of Mo2N on itself. The slab was cut from the crystal at rev-vdW-DF2's lattice (a = 4.244, c = 7.987 Å), and is 10.3 Å thick, with its lowest 67% of atoms held and Mo and N outermost. In rev-vdW-DF2 it had the lowest surface energy of 12 endings with the film's own formula, of 8 low-index faces that aren't polar, each in its smallest cell. In rev-vdW-DF2's tests of this slab with Cl, CO and an adatom, a finer k-mesh than the energies' moved an energy of adsorption by up to 0.03 eV (1.3%), a wider cell (where the site was the same) by 0.01 eV (0.4%), and more held layers by 0.01 eV (0.6%), where the percentages are of those energies' mean size. In rev-vdW-DF2 3.5% of the bulk crystal's phonon modes are imaginary, down to 125i cm⁻¹, so it may distort, though this slab didn't. By that functional's static energies this ending would take up more N wherever the film is stable, so a lone fragment here binds to a face that would probably be partly covered. Vibrations are taken on a rigid slab, so by the reduced mass the stretch of a bond to one of its N, other than H's, can be a quarter or more too low. The film is taken to be this form of the crystal, though it may grow in another, or be amorphous.", "method": "Plane-wave PAW DFT. rev-vdW-DF2 made the structures and vibrations, from starts that learned potentials proposed, and r²SCAN+rVV10, optB88-vdW and RPBE are single points on those structures. optB88-vdW is close kin to rev-vdW-DF2, so their agreement shows little, and RPBE has no dispersion, so it binds large fragments too weakly. A star marks what is adsorbed. Each fragment is alone in its cell on a clean face, where a film that grows is crowded and rough. Energies are electronic, with no zero-point energy unless they say so. The slab is Mo72N36, with its lowest 72 atoms held, in a cell of 1.08 nm² by 25 Å, with a dipole correction. Its k-mesh is 2×2 shifted for structures and 3×3 shifted for energies, which are extrapolated from a Gaussian smearing of 0.2 eV. Each energy had a search for lower electronic states. rev-vdW-DF2's also tested for a magnet, and the other methods have spin only where it found one. Free molecules and solids were relaxed in rev-vdW-DF2 too, in cells and meshes of their own, and each method has one cutoff for them and the slab. Atoms count as bonded within 1.22 times the sum of their covalent radii plus 0.1 Å, and hollows of different stacking aren't told apart. Wavenumbers are with the slab held still, so by the reduced mass the stretch of a bond to one of its atoms is too low, by up to about half where that atom is much the lighter.", "search": "The learned potential PET-MAD relaxed 40 starts, which were made by docking it at random sites. It then tried 16 changes to the lowest. Another learned potential relaxed 48 more starts. DFT relaxed 5 of the proposed structures.", "known_errors": ["Against 9 binding energies of H, O and small molecules on Ru, Rh and Ir, derived from measurements, the mean absolute error was 0.33 eV (29% of the mean size) in rev-vdW-DF2, 0.49 (43%) in r²SCAN+rVV10, 0.33 (29%) in optB88-vdW and 0.29 (25%) in RPBE. In rev-vdW-DF2, all of them were too strong. RPBE's error is mostly that of NH₃ and two alkanes, which it binds too weakly or not at all. In rev-vdW-DF2, 7 differences between them of over 0.2 eV (0.61 on average) were 25% off, and 100% had the right sign. So rev-vdW-DF2 missed our pass mark (0.2 eV and 25%, with differences under 50% off and 85% right in sign). Trends between faces are barely tested. No measured case had a halogen, a precursor or a large ligand, or was on Mo or a compound.", "In all 26 whole reactions that were checked against tabulated enthalpies (of metal halides, carbonyls and RuO₄), all four methods put the way from the gaseous precursor to the film too far uphill, by a mean 1.6 to 1.9 eV a molecule (47% to 57% of the mean size). Their spread doesn't show this error, and how it's shared among the steps is unknown.", "A random 75 early fragments were searched again, about three times as hard and from another seed. In rev-vdW-DF2 that found a state over 0.1 eV lower (3% of a mean formation energy) in 6 of them, by at most 0.8 eV. The larger ones among them had had about 50 to 65 starts on PET-MAD, where later ones have 112."], "first_starts_that_became_something_else_on_PET-MAD": {"Mo* + I*": 2}, "formation_energy_eV": {"reaction": "Mo(solid) + HI(g) → MoI* + 0.5 H2(g)", "rev-vdW-DF2": -0.52, "r²SCAN+rVV10": -0.63, "optB88-vdW": -0.65, "RPBE": 0.14, "range": "0.79 eV, 163% of their mean size (0.13 eV without RPBE)", "signs": "differ, but only by RPBE's"}, "in_rev-vdW-DF2": {"bonded": "Mo to 3 Mo and 1 N; I to 2 Mo", "bonds_to_the_slab_Å": {"Mo1–N(s)": [2.02], "Mo1–Mo(s)": [2.22, 2.69, 3.19], "I2–Mo(s)": [2.97, 3.06]}, "own_bonds_Å": {"Mo1–I2": 2.87}, "bader_charge_e": -0.07, "bader_charges_e": {"Mo1": 0.36, "I2": -0.43}, "work_function_eV": {"clean": 4.15, "with_it": 4.1}, "d_band_centre_of_the_bonded_atoms_when_clean_eV": -0.31, "largest_move_of_a_slab_atom_Å": 0.29, "wavenumbers_cm-1": "44 68 82 124 165 257", "poses_and_their_eV_above_it_on_the_structures_mesh": [["Mo to 3 Mo and 1 N; I to 2 Mo", 0.0], ["Mo to 5 Mo; I to 1 Mo", 0.05], ["Mo to 5 Mo and 1 N; I to 1 Mo", 0.25]], "structure_Å": "Mo1 0.00 0.00 1.49; I2 -2.74 -0.38 2.24; Mo(s) -0.64 1.13 -0.31; N(s) 1.14 -0.64 -0.05; Mo(s) 2.47 1.05 -0.23; Mo(s) -0.61 -1.98 -0.23; Mo(s) -3.52 -1.90 -0.29; Mo(s) -3.57 0.99 -0.25"}, "run_times": ["a search for a fragment's poses with the learned potential PET-MAD (110 atoms): 255 s on 16 vCPUs (Intel Xeon).", "relaxations with a learned potential, and not DFT (110 atoms): 9 s on one shared H100.", "rev-vdW-DF2 relaxation of a slab, 6 runs (108 to 110 atoms): 56 to 304 s each on 16 vCPUs (AMD EPYC, Intel Xeon).", "rev-vdW-DF2 single point on a slab, with a search for lower electronic states, 4 runs (108 to 110 atoms): 35 to 1,027 s each on 16 vCPUs (AMD EPYC, Intel Xeon).", "r²SCAN+rVV10 single point on a slab, with a search for lower electronic states, 2 runs (108 to 110 atoms): 229 to 332 s each on 16 vCPUs (AMD EPYC, Intel Xeon).", "optB88-vdW single point on a slab, with a search for lower electronic states, 2 runs (108 to 110 atoms): 92 to 247 s each on 16 vCPUs (AMD EPYC, Intel Xeon).", "RPBE single point on a slab, with a search for lower electronic states, 2 runs (108 to 110 atoms): 136 to 180 s each on 16 vCPUs (Intel Xeon).", "rev-vdW-DF2 force constants of an adsorbate by finite differences in the DFT code (110 atoms): 259 s on 16 vCPUs (AMD EPYC)."]}